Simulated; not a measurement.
{"step": "SiH4* + I* → SiH3* + HI*", "covered_by": "I*, 7 in the cell, or 5.6 a nm²", "face": "tetragonal MoSi₂(112)", "about": "Part of a network of reactions for the thermal atomic layer deposition of MoSi2 on itself. The slab was cut from the crystal at rev-vdW-DF2's lattice (a = 3.215, c = 7.867 Å), and is 8.3 Å thick, with its lowest 57% of atoms held and Si outermost. In rev-vdW-DF2 it had the lowest surface energy of 19 endings of 9 low-index faces that aren't polar, each in its smallest cell, at chemical potentials midway between those of the film's equilibria with its two neighbouring solids. In rev-vdW-DF2's tests of this slab with Cl, CO and an adatom, a finer k-mesh than the energies' moved an energy of adsorption by up to 0.02 eV (1.8%), a wider cell (where the site was the same) by 0.03 eV (2.3%), and more held layers by 0.09 eV (7.4%), where the percentages are of those energies' mean size. Its outer atoms shift off their symmetric places, in patterns that lie within 0.02 eV a cell of one another. The film is taken to be this form of the crystal, though it may grow in another, or be amorphous.", "method": "Plane-wave PAW DFT in our DFT code. rev-vdW-DF2 made the structures and vibrations, from starts that learned potentials proposed, and r²SCAN+rVV10, optB88-vdW and RPBE are single points on those structures. optB88-vdW is close kin to rev-vdW-DF2, so their agreement shows little. RPBE has no dispersion, so it binds large fragments too weakly, to the slab and to each other. A star marks what is adsorbed. Energies are electronic, with no zero-point energy unless they say so. PET-MAD ran with D3 dispersion. The slab is Mo24Si60, with its lowest 48 atoms held, in a cell of 1.24 nm² by 27.5 Å, with a dipole correction. Its k-mesh is 2×2 shifted for structures and 3×3 for energies, which are extrapolated from a Gaussian smearing of 0.2 eV. Each energy had a search for lower electronic states. rev-vdW-DF2's also tested for a magnet, and the other methods have spin only where it found one. In a bond or a structure the slab's atoms are marked (s) and the layer's (l), and z is from the slab's highest atom under the layer alone. Atoms count as bonded within 1.22 times the sum of their covalent radii plus 0.1 Å, and hollows of different stacking aren't told apart. Wavenumbers are with the slab held still, so by the reduced mass the stretch of a bond to one of its atoms is too low, by up to about half where that atom is much the lighter. The layer is held still too, so the stretch of a heavy atom's bond to one of its light atoms can be several times too low. The layer's copies are spectators, and whatever the equation names is added to them. Every structure has that same count, which stay whole on the slab but are arranged anew, and its energy is taken against the layer alone, as its own search arranged it, which needn't be the lowest way. What is added can squeeze the spectators into the rest of a small cell, which can cost more than on a wide face at this coverage. Only a metal atom that is added, bare or in a complex, may bond to spectators, and not if one of its ligands is their like. Any other bond to one counts as another species, and so as another step. Whether such a layer would form, or last at a process's temperature, isn't tested here. Each reactant and product is at its lowest found, in a cell of its own with the whole layer. But SiH4* was sought by landing the free molecule, so a lower form may lie behind a barrier. A path may pass through such a form, and the values still count from the given one.", "the_layer_alone_in_rev-vdW-DF2": {"copies_by_their_bonds": {"I to 1 Si": 6, "I to 1 Mo and 2 Si": 1}, "it_rebuilds_the_face": "It moves atoms of the slab by up to about 1.0 Å."}, "search": "The learned potential PET-MAD began 18 scans and 40 guesses with the bonds half made, tried tops in 64 further arrangements of the spectators, and refined the lowest. Another search began from a low pose of SiH4* that DFT had relaxed. DFT tried only the lowest few paths, and a lower one may exist. Moves between sites, of the spectators too, are taken to be faster than the step.", "known_errors": ["Against 15 barriers of small molecules on Ru, Rh, Ir and NiAl, derived from measurements (three are those of functionals that match molecular beams, one of them RPBE), the mean absolute error was 0.41 eV (46% of the mean size) in rev-vdW-DF2, 0.50 (55%) in r²SCAN+rVV10, 0.35 (39%) in optB88-vdW and 0.16 (18%) in RPBE. On average rev-vdW-DF2 put the 7 from the gas 0.56 eV (77%) too low, the 5 splittings on the surface 0.29 eV (31%) too low and the 3 recombinations 0.28 eV (22%) too high. In rev-vdW-DF2, 29 differences between them of over 0.2 eV (0.87 on average) were 58% off, and 86% had the right sign. So rev-vdW-DF2 missed our pass mark (0.2 eV and 25%, with differences under 50% off and 85% right in sign). RPBE met it. Trends between faces are barely tested. No measured case had a halogen, a precursor or a large ligand, or was on Mo or a silicide.", "That check is of clean faces. Among spectators only two values were checked, water's binding among O on Ru and CO's barrier to burning among O on Rh (with 0.44 of a layer, against the measured 0.5), and the mean absolute error was 0.18 eV (20% of the mean size) in rev-vdW-DF2, 0.33 (37%) in r²SCAN+rVV10, 0.18 (21%) in optB88-vdW and 0.27 (30%) in RPBE. These are too few for a pass.", "A lower arrangement may exist. A fragment that is no step's reactant has seldom had such a start.", "Of 161 random states and tops on covered faces, a search twice as long from another seed found one lower by over 0.1 eV for 29 (18%), by 1.12 eV at most, and only a higher one for 25. It found one for 1 of the 2 that had none.", "In 14 random cases with no spin in the narrower cells, VASP's r²SCAN+rVV10 gave the saddles' heights over their two ends within 0.008 eV of this program's on average (1.0% of their mean size), and 0.04 eV at worst."], "outcome": "The top is a saddle that was converged on DFT's forces, with a negative curvature along its mode. DFT relaxations from its two sides gave the structures before and after it. Those could stop at 0.05 eV/Å, so either may be a shelf and no true minimum.", "top_above_the_reactants_eV": {"covered": {"rev-vdW-DF2": 1.4, "r²SCAN+rVV10": 1.57, "optB88-vdW": 1.52, "RPBE": 1.92, "range": "0.52 eV, 32% of their mean size (0.17 eV without RPBE)"}, "clean": {"rev-vdW-DF2": 1.11, "r²SCAN+rVV10": 1.14, "optB88-vdW": 1.21, "RPBE": 1.29}}, "top_above_the_products_eV": {"covered": {"rev-vdW-DF2": 0.94, "r²SCAN+rVV10": 1.04, "optB88-vdW": 0.95, "RPBE": 1.61, "range": "0.67 eV, 59% of their mean size (0.10 eV without RPBE)"}, "clean": {"rev-vdW-DF2": 0.4, "r²SCAN+rVV10": 0.41, "optB88-vdW": 0.46, "RPBE": 0.55}}, "reaction_energy_eV": {"clean": {"rev-vdW-DF2": 0.7, "r²SCAN+rVV10": 0.73, "optB88-vdW": 0.75, "RPBE": 0.73}}, "rise_of_the_top_from_the_clean_face_eV": {"rev-vdW-DF2": 1.31, "r²SCAN+rVV10": 1.42, "optB88-vdW": 1.33, "RPBE": 2.41, "range": "1.10 eV, 68% of their mean size (0.11 eV without RPBE)", "signs": "agree"}, "rates": {"about": "By transition-state theory, at kT/h over the highest in free energy of the top and the two sides, with no tunnelling, diffusion or count of equivalent paths. Where two fragments meet, a constant is per site, and is to be multiplied by both coverages. The adsorbate's atoms vibrate harmonically on a rigid slab, with imaginary modes and those under 50 cm⁻¹ raised to that, which understates the entropy of what is loosely bound. They leave out the layer's own vibrations and the entropy of its arrangements.", "°C": [200, 300, 400]}, "in_rev-vdW-DF2": {"apart": {"SiH4*": "it lies clear of the slab", "I*": "I to 1 Mo and 1 Si", "HI*": "it lies clear of the slab", "SiH3*": "Si to 1 Mo and 2 Si; H to 1 Si"}, "along_the_path": {"before": {"eV_against_the_top_on_the_structures_mesh": -0.91, "parting_Si1–H3_Å": 1.51, "forming_H3–I6_Å": 3.66, "bonded": "I to 1 Si"}, "top": {"eV_against_the_top_on_the_structures_mesh": 0.0, "parting_Si1–H3_Å": 1.74, "forming_H3–I6_Å": 2.12, "bonded": "Si to 1 Si"}, "after": {"eV_against_the_top_on_the_structures_mesh": -0.62, "parting_Si1–H3_Å": 3.42, "forming_H3–I6_Å": 1.64, "bonded": "Si to 1 Si"}}, "at_the_top": {"bonds_to_the_slab_Å": {"Si1–Si(s)": [2.66]}, "own_bonds_Å": {"Si1–H2": 1.5, "Si1–H3": 1.74, "Si1–H4": 1.49, "Si1–H5": 1.49}, "bader_charge_e": -0.29, "bader_charges_e": {"Si1": 2.29, "H2": -0.63, "H3": -0.37, "H4": -0.64, "H5": -0.63, "I6": -0.3}, "work_function_eV": {"the_layer_alone": 5.22, "with_it": 5.05}, "wavenumbers_cm-1": "603i 39 65 70 123 153 222 282 450 465 758 824 873 901 1102 2123 2181 2198", "to_the_nearest_spectators_Å": ["I6–I(l) 3.54", "I6–I(l) 3.75", "Si1–I(l) 3.84"], "structure_Å": "Si1 0.00 0.00 2.34; H2 -1.45 0.04 1.98; H3 1.48 -0.05 1.43; H4 0.35 1.18 3.17; H5 0.34 -1.28 3.01; I6 3.45 -0.09 2.23; Si(s) 0.46 0.20 -0.27; I(l) 1.97 2.90 1.05; I(l) 2.16 -3.40 1.03; I(l) -2.25 -3.11 2.23"}}, "doubts": ["Some of these results are doubtful; see the notes after them."], "notes_on_the_results": {"doubts": ["SiH4*, with the layer, moves an atom of the slab by about 0.98 Å, so it doesn't simply lie on the face as that was cut.", "I*, with the layer, moves an atom of the slab by about 0.89 Å, so it doesn't simply lie on the face as that was cut.", "HI*, with the layer, moves an atom of the slab by about 0.99 Å, so it doesn't simply lie on the face as that was cut.", "In rev-vdW-DF2 4 of 5 starts of HI* on the clean face didn't stay as they were. The lowest of those became H* + I*, 1.69 eV below the given state, which may be short-lived.", "SiH3*, with the layer, moves an atom of the slab by about 1.09 Å, so it doesn't simply lie on the face as that was cut.", "The top, with the layer, moves an atom of the slab by about 1.15 Å, so it doesn't simply lie on the face as that was cut."]}, "run_times": ["a search for a fragment's layers with the learned potential PET-MAD (102 atoms): 2,400 s on 16 vCPUs (AMD EPYC).", "anneals by molecular dynamics, and relaxations with a learned potential, and not DFT (91 atoms): 99 s on one shared H100.", "relaxations with a learned potential, and not DFT (91 atoms): 2 s on one shared H100.", "rev-vdW-DF2 relaxation of a slab in our DFT code, 5 runs (91 atoms): 82 to 130 s each on 16 vCPUs (AMD EPYC).", "rev-vdW-DF2 single point on a slab in our DFT code, with a search for lower electronic states, 4 runs (91 to 97 atoms): 32 to 467 s each on 16 vCPUs (AMD EPYC, Intel Xeon).", "a search for a fragment's poses with the learned potential PET-MAD (89 atoms): 135 s on 16 vCPUs (AMD EPYC).", "a search for a step's saddles with the learned potential PET-MAD, 3 runs (90 to 97 atoms): 1,781 to 3,069 s each on 16 vCPUs (AMD EPYC, Intel Xeon).", "a search for a fragment's poses among spectators with the learned potential PET-MAD (96 atoms): 632 s on 16 vCPUs (Intel Xeon).", "rev-vdW-DF2 search for a saddle and its ends in our DFT code, with the learned potential PET-MAD choosing the steps, 2 runs (97 atoms): 1,478 to 1,885 s each on 16 vCPUs (Intel Xeon).", "r²SCAN+rVV10 single point on a slab in our DFT code, with a search for lower electronic states, 2 runs (91 to 97 atoms): 152 to 401 s each on 16 vCPUs (AMD EPYC, Intel Xeon).", "optB88-vdW single point on a slab in our DFT code, with a search for lower electronic states, 2 runs (91 to 97 atoms): 57 to 70 s each on 16 vCPUs (AMD EPYC).", "RPBE single point on a slab in our DFT code, with a search for lower electronic states, 2 runs (91 to 97 atoms): 48 to 124 s each on 16 vCPUs (Intel Xeon).", "rev-vdW-DF2 force constants of an adsorbate by finite differences in our DFT code (97 atoms): 415 s on 16 vCPUs (AMD EPYC)."]}